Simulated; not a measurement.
{"formula": "EuTe", "space_group": "Fm-3m", "property": "sound speeds, the Debye temperature, and rough estimates of the thermal conductivity", "method": {"name": "Christoffel's equation for sound, starting from the crystal as relaxed in rev-vdW-DF2", "program": "VASP 6.6.1", "run_in": "rev-vdW-DF2", "by_quantity": ["Debye temperature, longitudinal speed of sound, transverse speed of sound: rev-vdW-DF2, from the elastic constants"], "in_general": "The elastic constants, from strained cells in the ground state's own method, give the speeds and the Debye temperature. Cahill's model gives the conductivity of a glass, and Slack's formula a rough one for the crystal, with no scattering calculated and the anharmonicity guessed from Poisson's ratio. In our test on 51 measured crystals, with r²SCAN's elastic constants, Slack's was typically off by a factor of 2.6, either way. The ground state's own program gives the stresses. Our own scripts fit the elastic constants to them, and apply the published formulas.", "caveats": ["The ground state's runs didn't search the filling of the open d or f shell, so a state of lower energy, perhaps with a gap, may have been missed."]}, "values": {"longitudinal_sound_speed_of_a_polycrystal_in_km/s": 3.22, "shear_sound_speed_of_a_polycrystal_in_km/s": 1.93, "Debye_mean_of_the_sound_speeds_in_km/s": 2.05, "highest_sound_speed_in_any_direction_in_km/s": 3.89, "lowest_sound_speed_in_any_direction_in_km/s": 1.51, "acoustic_impedance_of_a_polycrystal_in_MRayl": 22.1, "Debye_temperature_from_the_elastic_constants_in_K": 189, "least_lattice_thermal_conductivity_at_300_K_by_Cahill's_model_in_W/(m_K)": 0.37, "lattice_thermal_conductivity_at_300_K_by_Slack's_formula_in_W/(m_K)": null}, "structure": {"cell": {"a": 6.464}, "sites": [["Eu", "4a", 0, 0, 0], ["Te", "4b", 0.5, 0.5, 0.5]], "relaxed_in": "rev-vdW-DF2", "starting_structure": "a measured one from the Crystallography Open Database"}, "notes_on_the_results": {"notes": ["Sound, from the elastic constants by VASP's rev-vdW-DF2: in a polycrystal 3.22 km/s lengthwise and 1.93 in shear, from a bulk modulus of 37.2 GPa, a shear modulus of 25.5 GPa and a density of 6.88 g/cm³. Its acoustic impedance is 22.1 MRayl.", "The three waves' speeds in km/s are 3.89, 1.51 and 1.51 along a. Over all directions they range from 1.51 to 3.89.", "Debye temperature: 189 K, from a mean speed of 2.05 km/s, which is over the single crystal's directions and weights the slowest waves most.", "Cahill's model gives 0.37 W/(m K) at 300 K for the conductivity that its lattice would have as a glass, which is roughly the least that it could have.", "In rev-vdW-DF2 it is a metal, whose electrons carry and scatter heat, so Slack's estimate is left out."]}, "run_times": {"this_calculation": ["The learned potential PET-OMat, finite-difference Hessian to precondition DFT's relaxation, 3 runs (2 atoms): 1 s each on 4 vCPUs (AMD EPYC), summing to 3 s.", "VASP, rev-vdW-DF2 relaxation in a fixed cell for the elastic constants, 3 runs (2 atoms, 18×18×18 k-mesh, spin-polarised, 1 step): 2.5 to 6.8 min each on 16 vCPUs (AMD EPYC), summing to 16 min.", "Together these used 4.2 vCPU-hours."]}}